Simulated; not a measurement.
{"formula": "Zn2Mn(AsO4)2", "space_group": "P-1", "property": "effective masses", "method": {"name": "r²SCAN+U without spin–orbit coupling or phonons, as the bare bands' conductivity masses, averaged over each edge's carriers at 300 K", "program": "The DFT code and BoltzTraP2 26.3.1"}, "notes": ["A carrier's mass is the harmonic mean over directions.", "The distance to the next band is the least at one k-point, among the states within 0.1 eV of the edge.", "The moments are held in their order, which a real crystal may have lost at 300 K. Another order, even of nearly the same energy, can halve or double a heavy mass.", "These masses can depend strongly on the U, and with the same U two codes differed by a quarter in one of our tests. Real carriers in such a crystal may hop as small polarons, which are left out.", "The remaining notes are on the crystal's structure and ground state.", "In our tests on oxides of divalent Mn or Ni, the gap in r²SCAN with a U was mostly too narrow, by up to 1.8 eV.", "r²SCAN+U can choose the wrong magnetic order, or give one to a crystal that really has none."], "caution": "Some of these results are doubtful; see the notes after them.", "values": {"electron_mass_mₑ": 0.37, "electron_masses_by_direction_mₑ": {"at 12° from [011]": 0.35, "at 9° from the normal to the bc plane": 0.36, "at 6° from [01−1]": 0.39}, "electron_density_of_states_mass_mₑ": 0.36, "effective_density_of_conduction_states_at_300_K_per_cm3": 5.4e+18, "distance_to_the_next_conduction_band_of_its_spin_eV": 2.04, "hole_mass_mₑ": 15, "hole_masses_by_direction_mₑ": {"at 13° from the normal to the bc plane": 9.1, "at 19° from b": 16, "at 16° from [01−1]": 30}, "hole_density_of_states_mass_mₑ": 15, "effective_density_of_valence_states_at_300_K_per_cm3": 1.5e+21, "distance_to_the_next_valence_band_of_its_spin_eV": 1.08}, "structure": {"cell": {"a": 5.291, "b": 5.272, "c": 6.626, "alpha": 73.4, "beta": 87.52, "gamma": 66.02}, "sites": [["Zn", "2i", 0.2846, 0.233, 0.3101], ["Mn", "1a", 0, 0, 0], ["As", "2i", 0.3515, 0.3843, 0.7772], ["O", "2i", 0.1079, 0.723, 0.6786], ["O", "2i", 0.2451, 0.217, 0.0009], ["O", "2i", 0.3378, 0.607, 0.1781], ["O", "2i", 0.3999, 0.1733, 0.6149]], "relaxed_in": "r²SCAN+U (U = 1.7 eV on Mn)", "starting_structure": "a calculated one from the Open Quantum Materials Database"}, "ground_state": {"method": "r²SCAN+U", "program": "dft", "energy_above_hull_meV_per_atom": 9, "magnetic_order": "antiferromagnetic"}, "notes_on_the_results": {"notes": ["The magnetic cell is twice as large as the crystal's primitive cell. That folds the bands, so the next band can be the same one, brought from another wavevector."], "on_the_method": {"known_error": "We have no test on magnets or on bands as narrow as its holes', whose masses depend strongly on the functional and the U, and whose real carriers often hop as small polarons."}}, "run_times": {"this_property": ["r²SCAN+U single point with band energies, 5 runs (26 atoms, 140 k-points, spin-polarised): from 67 s (bands at 99 k-points) to 1.7 min (bands at 296 k-points) on 16 vCPUs (AMD EPYC), summing to 6.8 min.", "BoltzTraP2, band interpolation and Boltzmann transport (26 atoms, 4 bands, 566 irreducible k-points): 6 s on 4 vCPUs (AMD EPYC).", "Together these used 1.8 vCPU-hours."]}}